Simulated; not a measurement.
{"formula": "C16H18N4S2", "space_group": "P2_1/c", "property": "refractive index and optical absorption", "method": {"name": "r²SCAN+rVV10 by independent particles, moved to HSE06's gap, without excitons, local fields, phonons or spin–orbit coupling", "program": "dft", "known_error": "In our tests on three crystals of molecules or rare-gas atoms the refractive index was 6 to 9% too high, partly because their relaxed cells are denser than the measured ones."}, "notes": ["Local fields, which are strong in a molecule or a molecular ion, would lower the index most along its bonds, and can halve the birefringence.", "The onsets rest on HSE06's gap, which is too narrow in such crystals, and leave out excitons, which lower a real edge and so take back much of that error, or reverse it. In our two tests, that gap lay 0.3 and 0.4 eV above the measured edge of absorption.", "Coordinates of k are in the reciprocal axes of the conventional cell.", "The remaining notes are on the crystal's structure and ground state.", "In a crystal of molecules, the gap in r²SCAN+rVV10 was typically 35 to 45% narrower than by G₀W₀ in our tests."], "caution": "Some of these results are doubtful; see the notes after them.", "structure": {"cell": {"a": 10.444, "b": 5.965, "c": 13.055, "beta": 104.67}, "sites": [["C", "4e", 0.0431, 0.1954, 0.092], ["C", "4e", 0.0762, 0.0827, 0.1884], ["C", "4e", 0.1411, 0.1882, 0.5601], ["C", "4e", 0.2061, 0.0945, 0.2487], ["C", "4e", 0.2694, 0.1856, 0.6257], ["C", "4e", 0.3743, 0.6904, 0.1373], ["C", "4e", 0.3758, 0.051, 0.5964], ["C", "4e", 0.4428, 0.5685, 0.5097], ["H", "4e", 0.003, -0.012, 0.2162], ["H", "4e", 0.0575, 0.6897, 0.4571], ["H", "4e", 0.1199, 0.1011, 0.4847], ["H", "4e", 0.2362, 0.0085, 0.3245], ["H", "4e", 0.2756, 0.7373, 0.6083], ["H", "4e", 0.3596, 0.0463, 0.5104], ["H", "4e", 0.4004, 0.691, 0.2237], ["H", "4e", 0.4383, 0.1594, 0.8476], ["H", "4e", 0.4727, 0.1253, 0.631], ["N", "4e", 0.3012, 0.2078, 0.2189], ["N", "4e", 0.4678, 0.6691, 0.6029], ["S", "4e", 0.2985, 0.5851, 0.4185]], "relaxed_in": "r²SCAN+rVV10", "starting_structure": "a measured one from the Crystallography Open Database"}, "values": {"refractive_index_at_long_wavelengths": 1.81, "electronic_permittivity": 3.28, "refractive_index_at_589_nm": 1.87, "refractive_index_at_589_nm_by_polarisation": {"along b": 1.73, "at 37° from a": 1.83, "at 52° from c": 2.04}, "birefringence_at_long_wavelengths": 0.263, "birefringence_at_589_nm": 0.315, "abbe_number": 17, "onset_of_direct_absorption_at_1_per_μm_eV": 3.07, "onset_above_band_gap_eV": 0.04, "onset_of_direct_absorption_at_10_per_μm_eV": 3.77, "direct_absorption_at_589_nm_per_μm": 0, "efficiency_of_an_ideal_solar_cell_0.5_μm_thick_by_direct_absorption_percent": 2.1}, "ground_state": {"method": "r²SCAN+rVV10", "program": "dft", "energy_above_hull_meV_per_atom": 184, "magnetic_order": "none"}, "notes_on_the_results": {"notes": ["Every transition is moved up by 0.88 eV, which makes the least direct gap 3.04 eV, as in HSE06. That is also its band gap, to within 0.02 eV.", "The transition across r²SCAN+rVV10's least direct gap, at the zone-boundary point k = (0.5, 0, 0), is weak: its Kane energy 2|p|²/m is 0.02 eV, as a mean over polarisations. That is summed over the 2 transitions within about 0.03 eV of the lowest. The first transition at that point whose mean Kane energy is 1 eV or more lies 2.76 eV higher.", "Some polarisation reaches 1 per μm at 3.05 eV, but from 3.21 to 3.46 eV none does, and only at 3.59 eV do they all. The first polarisation lies perpendicular to the ab plane and the last at 13° from a, 74° apart. In between, the strongest absorption falls back to 0.00 per μm, at 3.31 eV.", "Up to 10 eV, the mean ε₂, smoothed by 0.1 eV, has peaks of 2.4 at 4.0 eV, 1.1 at 4.6 eV, 5.3 at 6.3 eV and 3.1 at 7.1 eV.", "Sunlight (AM1.5G) offers 1.7 mA/cm² above the band gap of 3.03 eV, of which a film 500 nm thick on a mirror, with no reflection at its front, absorbs 0.9. With only the radiative loss of a perfect absorber with that gap, a film's efficiency would be 2.1%.", "A weaker band lies below the main absorption, and the onset at 1 per μm may be either's.", "The remaining notes are on the crystal's structure and ground state.", "Its volume ends 6% smaller than in the measured structure from which it began. The calculation leaves out thermal and zero-point expansion."]}, "run_times": {"this_property": ["HSE06 single point with band energies (80 atoms, 12 k-points, bands at 6 k-points): 52 s on 32 vCPUs (Intel Xeon).", "r²SCAN+rVV10 single point with independent-particle optics (80 atoms, 24 k-points, 12-point k-mesh for the optics, 305 bands, k·p interpolation between the k-points): 28 s on 16 vCPUs (AMD EPYC).", "r²SCAN+rVV10 single point with independent-particle optics (80 atoms, 24 k-points, 1 k-point for the optics, 103 empty bands): 30 s on 16 vCPUs (AMD EPYC).", "Together these used 43 vCPU-minutes."]}}